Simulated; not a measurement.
{"formula": "C3H10CaCl2N2O4", "space_group": "P-1", "property": "effective masses", "method": {"name": "r²SCAN+rVV10 without spin–orbit coupling or phonons, as the bare bands' conductivity masses, averaged over each edge's carriers at 300 K", "program": "The DFT code and BoltzTraP2 26.3.1"}, "notes": ["A carrier's mass is the harmonic mean over directions.", "The distance to the next band is the least at one k-point, among the states within 0.1 eV of the edge.", "A density-of-states mass gives the effective density of states at 300 K, and can lie under the conductivity mass where a band isn't parabolic.", "Coordinates of k are in the reciprocal axes of the conventional cell.", "The remaining notes are on the crystal's structure and ground state.", "The gap in r²SCAN+rVV10 is typically 20 to 30% too narrow, by our tests."], "caution": "Some of these results are doubtful; see the notes after them.", "values": {"electron_mass_mₑ": 8.2, "electron_masses_by_direction_mₑ": {"along c": 4.8, "at 16° from the normal to the bc plane": 7.9, "at 17° from the normal to the ac plane": 35}, "electron_density_of_states_mass_mₑ": 7.3, "effective_density_of_conduction_states_at_300_K_per_cm3": 4.9e+20, "conduction_bottom_at": "zone-boundary point k = (0.5, −0.5, 0)", "distance_to_the_next_conduction_band_eV": 0.04, "hole_mass_mₑ": 8.8, "hole_masses_by_direction_mₑ": {"at 10° from c": 5.2, "at 4° from [1−10]": 8.9, "at 25° from [110]": 29}, "hole_density_of_states_mass_mₑ": 8.8, "effective_density_of_valence_states_at_300_K_per_cm3": 6.5e+20, "valence_top_at": "Γ", "distance_to_the_next_valence_band_eV": 0.0}, "structure": {"cell": {"a": 5.812, "b": 7.642, "c": 11.436, "alpha": 72.19, "beta": 80.92, "gamma": 87.77}, "sites": [["Ca", "1a", 0, 0, 0], ["Ca", "1h", 0.5, 0.5, 0.5], ["C", "2i", 0.0362, 0.7211, 0.704], ["C", "2i", 0.1356, 0.1944, 0.2161], ["C", "2i", 0.2123, 0.5848, 0.7602], ["O", "2i", 0.0971, 0.1792, 0.115], ["O", "2i", 0.1913, 0.6359, 0.3966], ["O", "2i", 0.3149, 0.1011, 0.8382], ["O", "2i", 0.3329, 0.5063, 0.6913], ["N", "2i", 0.2397, 0.5529, 0.8773], ["N", "2i", 0.3278, 0.1315, 0.2626], ["H", "2i", 0.0553, 0.3424, 0.3492], ["H", "2i", 0.0469, 0.696, 0.4189], ["H", "2i", 0.1372, 0.8361, 0.6348], ["H", "2i", 0.1489, 0.6245, 0.9302], ["H", "2i", 0.2102, 0.6626, 0.3064], ["H", "2i", 0.2907, 0.1531, 0.7517], ["H", "2i", 0.3483, 0.1348, 0.3484], ["H", "2i", 0.369, 0.4677, 0.9095], ["H", "2i", 0.4476, 0.0646, 0.2172], ["H", "2i", 0.4373, 0.1766, 0.8496], ["Cl", "2i", 0.2681, 0.7126, 0.1096], ["Cl", "2i", 0.2835, 0.1664, 0.5562]], "relaxed_in": "r²SCAN+rVV10", "starting_structure": "a measured one from the Crystallography Open Database"}, "ground_state": {"method": "r²SCAN+rVV10", "program": "dft", "energy_above_hull_meV_per_atom": 90, "magnetic_order": "none"}, "notes_on_the_results": {"notes": ["HSE06 puts the valence top at zone-boundary point k = (0.5, −0.5, 0), so the holes' masses may differ from these.", "The remaining notes are on the crystal's structure and ground state.", "Its volume ends 6% smaller than in the measured structure from which it began. The calculation leaves out thermal and zero-point expansion."], "on_the_method": {"known_error": "We have no test on bands as narrow as its electrons' and holes', whose masses depend strongly on the functional, and whose real carriers often hop as small polarons."}}, "run_times": {"this_property": ["r²SCAN+rVV10 single point with band energies, 5 runs (44 atoms, 24 k-points): from 10 s (bands at 61 k-points) to 39 s (bands at 320 k-points) on 16 vCPUs (AMD EPYC), summing to 2.1 min.", "BoltzTraP2, band interpolation and Boltzmann transport (44 atoms, 13 bands, 382 irreducible k-points): 7 s on 4 vCPUs (Intel Xeon).", "Together these used 34 vCPU-minutes."]}}